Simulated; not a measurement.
{"formula": "Ti4GeSiC2", "space_group": "P-6m2", "property": "band gap", "method": {"name": "HSE06, without phonons or spin–orbit coupling", "program": "dft", "known_error": "In our tests HSE06 closed several narrow gaps, of up to 0.3 eV, and an optical one of 0.75 eV. A zero can also be false where the real crystal has a lower symmetry."}, "values": {"band_gap_eV": 0.0}, "structure": {"cell": {"a": 3.065, "c": 12.859}, "sites": [["Ti", "2g", 0, 0, 0.3432], ["Ti", "2h", "1/3", "2/3", 0.162], ["Ge", "1a", 0, 0, 0], ["Si", "1d", "1/3", "2/3", 0.5], ["C", "2i", "2/3", "1/3", 0.2515]], "relaxed_in": "r²SCAN", "starting_structure": "a calculated one from the Open Quantum Materials Database"}, "ground_state": {"method": "r²SCAN", "program": "dft", "energy_above_hull_meV_per_atom": 38, "band_gap_eV": 0.0, "magnetic_order": "none"}, "run_times": {"this_property": ["HSE06 single point with band energies (8 atoms, 243 k-points, bands at 7 k-points): 28 s on 16 vCPUs (AMD EPYC)."]}}